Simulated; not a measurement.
{"formula": "Sc3Hf2In3", "space_group": "Immm", "property": "altermagnetism and spin splitting", "method": {"name": "r²SCAN", "program": "dft", "known_error": "Its classing of a given order agreed with a second analysis for all 137 antiferromagnets in our tests, so it is as sure as the calculated order and structure."}, "notes": ["In the calculated order, spins are opposed in half of the Hf–Hf pairs at 3.05 Å and in all at 3.49 Å. The real crystal's pattern can be another.", "The values leave out spin–orbit coupling."], "caution": "The crystal's structure or ground state is in some doubt; see the notes after the results.", "structure": {"cell": {"a": 3.491, "b": 4.995, "c": 20.549}, "sites": [["Sc", "2a", 0, 0, 0], ["Sc", "4j", 0.5, 0, 0.3742], ["Hf", "4i", 0, 0, 0.2483], ["In", "2c", 0.5, 0.5, 0], ["In", "4j", 0.5, 0, 0.128]], "relaxed_in": "r²SCAN", "starting_structure": "a calculated one from the Alexandria database"}, "values": {"is_altermagnet": false, "largest_spin_moment_within_a_sphere_μB": 0.23}, "ground_state": {"method": "r²SCAN", "program": "dft", "energy_above_hull_meV_per_atom": 62, "magnetic_order": "antiferromagnetic"}, "notes_on_the_results": {"notes": ["It isn't an altermagnet, since a translation takes one spin's atoms to the other's, which makes the two spins' bands the same at every k-point. None of the orders that were searched is one.", "The remaining notes are on the crystal's structure and ground state.", "Only some starts reach its moments, and DFT often gives such a metal moments that the real one lacks, so this one's may not be real."]}}